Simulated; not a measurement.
{"material": "Bi on GaP(110)", "family": "semiconductors under one contact", "design": {"semiconductor": "GaP", "face": "(110)", "contact": "Bi"}, "name": "Bi on GaP(110)", "semiconductor": "GaP", "semiconductor_face": "(110)", "contact": "Bi", "contact_structure": "arsenic type", "contact_space_group": "R-3m", "spin": "none, so any magnetic order is left out", "terminating_element": null, "segregated_element": null, "method": "Periodic cells of alternating semiconductor and contact, each with two interfaces and its own orientation of the contact, which takes the strain. The learned potential PET-MAD chose each cell's endings and arrangement. Our DFT code then relaxed all but the semiconductor's middle in r²SCAN (PAW, 480 eV). A barrier joins r²SCAN's Fermi level to the bulk's HSE06 band edges through the electrostatic potential in that middle, with spin–orbit coupling in the valence edge. It and the interface energy are means of the cell's two interfaces. The interface energy is against the bulk semiconductor and the strained contact, whose strain energy is the learned potential's, at the chemical potentials given, and against the pure element for any added atoms. A relaxation has settled once its forces are under 0.12 eV/Å and the next step promises under 0.03 eV, or once they are under 0.35 eV/Å and two steps have gained under 0.03 eV.", "check_against_measurements": {"summary": "The calculated electron barriers were compared with 84 published values, for cleanly laid metals and a few silicides on 16 semiconductors, and their difference between two semiconductors under one contact was 0.42 eV off (root mean square), or 0.38 eV without two partly finished cases. Diamond, SiC, GaN and ZnO were then set aside, as their barriers had been 0.6 to 1.2 eV off in separate checks of changing the contact, and on the other eleven it was 0.30 eV off, against 0.58 eV for predicting none, with barriers that were 0.16 eV too low on average, and nearly 0.4 eV on ZnS, ZnTe and CdTe. The difference between two contacts on one III–V crystal was worse than predicting none, and so was that between two nitrides or other such compounds on Si or Ge. On Ge, counting a later comparison, six of the seven contacts that were calculated under 0.35 eV measure 0.49 to 0.60. The ordered alloys, InAs, GaSb, AlSb, AlP, BP, BAs, BeTe, CdSe, the polar faces of CdS, compound contacts on any of these but Si and Ge, hole barriers, interface energies and the effect of changing the face are unchecked.", "properties": {"electron barrier": {"bar": "missed, with an error in a change of 0.42 eV, against a bar of 0.40 and 1.50 for predicting no change, once two partly finished cases are counted", "least_change_taken_as_resolved": "0.45 eV"}}, "failed": {"a barrier's change between two contacts on one III–V crystal": "an error in a change of 0.22 eV, against a bar of 0.40 and 0.17 for predicting no change", "a barrier's change between two nitrides or other such compounds on Si or Ge": "an error in a change of 0.36 eV, against a bar of 0.40 and 0.26 for predicting no change"}}, "notes": ["every interface is clean and at 0 K; the search lets the outer 3 to 4 Å of each crystal mix, which for a reactive metal can take up most or all of the contact, as that may be only 11 Å thick", "the search is short and can miss the lowest arrangement, and the barriers have no image lowering or band bending", "VASP supplied the band edges' small steps from the k-mesh to the true extrema, and the spin–orbit shift", "the k-mesh is shifted to leave out the zone's centre, so states at a band's very edge aren't sampled; a negative barrier means that the Fermi level lies in the band, and its size is rough"], "electron_barrier_eV": 1.39, "hole_barrier_eV": 0.85, "hse06_band_gap_eV": 2.23, "interface_energy_J_per_m2": 0.81, "values_are": "means over the cells", "cells_without_a_result": 0, "barrier_standard_error_eV": 0.07, "barrier_standard_error_is": "from the 0.14 eV by which such a contact's cells usually scatter", "chemical_potentials_against_the_elements_eV": {"Ga": -0.53, "P": -0.53, "Bi": 0.0}, "cells": [{"contact_face": "(0001)", "contact_strains_percent": [-1.8, -3.8], "area_angstrom2": 84.0, "formula": "Bi44Ga52P52", "electron_barrier_eV": 1.41, "hole_barrier_eV": 0.83, "interface_energy_J_per_m2": 0.67, "k_mesh": [4, 4, 1], "largest_force_eV_per_angstrom": 0.038, "relaxation_settled": true, "thickest_mixed_layer_angstrom": 0.0, "contact_atoms": 44, "contact_atoms_over_3.6_angstrom_from_the_semiconductors": 30, "structure_from_the_learned_potential": {"lattice_angstrom": [[-7.707, 0.0, 0.0], [-3.854, -10.9, 0.0], [2.147, -4.227, 45.355]], "species": ["Bi", "Bi", "Bi", "Bi", "Bi", "Bi", "Bi", "Bi", "Bi", "Bi", "Bi", "Bi", "Ga", "Ga", "Ga", "Ga", "P", "P", "P", "P", "P", "P", "P", "Ga", "Ga", "P", "Ga", "Ga", "Ga", "Ga", "Ga", "Ga", "P", "P", "P", "P", "Ga", "P", "Ga", "P", "Ga", "P", "Ga", "P", "Ga", "P", "Ga", "P", "Ga", "P", "Ga", "P", "Ga", "P", "Ga", "P", "Ga", "P", "Ga", "P", "Ga", "P", "Ga", "P", "Ga", "P", "Ga", "P", "Ga", "P", "Ga", "P", "Ga", "P", "Ga", "P", "Ga", "P", "Ga", "P", "Ga", "P", "Ga", "P", "Ga", "P", "Ga", "P", "Ga", "P", "Ga", "P", "P", "P", "P", "P", "Ga", "Ga", "Ga", "Ga", "Ga", "Ga", "P", "Ga", "Ga", "P", "P", "P", "P", "P", "P", "P", "Ga", "Ga", "Ga", "Ga", "Bi", "Bi", "Bi", "Bi", "Bi", "Bi", "Bi", "Bi", "Bi", "Bi", "Bi", "Bi", "Bi", "Bi", "Bi", "Bi", "Bi", "Bi", "Bi", "Bi", "Bi", "Bi", "Bi", "Bi", "Bi", "Bi", "Bi", "Bi", "Bi", "Bi", "Bi", "Bi"], "cartesian_positions_angstrom": [[-4.287, 0.067, -17.596], [-4.303, -4.296, -17.598], [-8.167, -6.456, -17.622], [-4.302, -8.633, -17.497], [-8.155, -2.097, -17.481], [-5.903, -3.424, -14.213], [-9.582, -9.09, -14.192], [-1.727, -3.838, -14.123], [-3.886, -0.607, -14.059], [-7.579, -6.257, -14.048], [-4.024, -5.845, -14.05], [-4.737, -10.322, -13.437], [-5.875, -2.618, -11.606], [-9.573, -8.22, -11.572], [-1.931, -2.75, -11.563], [-5.583, -8.358, -11.516], [-3.793, -6.807, -11.549], [-7.831, -1.208, -11.536], [-7.554, -6.987, -11.509], [-3.875, -1.379, -11.502], [-5.805, -4.037, -9.695], [-1.887, -4.119, -9.658], [-9.651, -9.55, -9.631], [-7.654, -5.478, -9.664], [-3.863, -5.392, -9.668], [-5.763, -9.547, -9.518], [-3.847, 0.031, -9.61], [-7.724, 0.0, -9.537], [-1.91, -2.746, -7.718], [-5.768, -2.737, -7.712], [-9.641, -8.156, -7.725], [-5.781, -8.142, -7.656], [-3.86, -6.779, -7.734], [-7.709, -6.8, -7.707], [-3.841, -1.381, -7.715], [-7.693, -1.392, -7.665], [-7.709, -5.444, -5.776], [-9.631, -9.528, -5.795], [-3.849, -5.452, -5.781], [-5.778, -9.54, -5.764], [-3.852, -0.004, -5.785], [-5.775, -4.094, -5.784], [0.008, 0.005, -5.767], [-1.928, -4.09, -5.78], [-5.781, -2.725, -3.854], [-7.708, -6.812, -3.854], [-1.927, -2.725, -3.854], [-3.854, -6.812, -3.854], [-5.781, -8.175, -3.854], [-3.854, -1.362, -3.854], [-9.634, -8.175, -3.854], [-7.708, -1.362, -3.854], [-3.854, 0.0, -1.927], [-5.781, -4.088, -1.927], [0.0, 0.0, -1.927], [-1.927, -4.088, -1.927], [-3.854, -5.45, -1.927], [-5.781, -9.538, -1.927], [-7.708, -5.45, -1.927], [-9.634, -9.538, -1.927], [-5.781, -8.175, 0.0], [-3.854, -1.362, 0.0], [-9.634, -8.175, 0.0], [-7.708, -1.362, 0.0], [-1.927, -2.725, 0.0], [-3.854, -6.812, 0.0], [-5.781, -2.725, 0.0], [-7.708, -6.812, 0.0], [-3.854, -5.45, 1.927], [-5.781, -9.538, 1.927], [-7.708, -5.45, 1.927], [-9.634, -9.538, 1.927], [-7.708, 0.0, 1.927], [-1.927, -4.088, 1.927], [-3.854, 0.0, 1.927], [-5.781, -4.088, 1.927], [-1.927, -2.725, 3.854], [-3.854, -6.812, 3.854], [-5.781, -2.725, 3.854], [-7.708, -6.812, 3.854], [-9.634, -8.175, 3.854], [-7.708, -1.362, 3.854], [-5.781, -8.175, 3.854], [-3.854, -1.362, 3.854], [-7.715, 0.003, 5.778], [-1.93, -4.082, 5.794], [-3.855, -0.005, 5.782], [-5.784, -4.094, 5.762], [-7.712, -5.458, 5.788], [-9.635, -9.549, 5.784], [-3.853, -5.448, 5.768], [-5.788, -9.544, 5.778], [-3.851, -6.852, 7.662], [-7.721, -1.358, 7.706], [-7.708, -6.84, 7.716], [-3.872, -1.337, 7.73], [-5.793, -2.7, 7.655], [-1.945, -2.713, 7.727], [-9.636, -8.197, 7.716], [-5.776, -8.204, 7.719], [-3.887, -5.464, 9.532], [-7.715, -5.427, 9.609], [-5.777, -4.11, 9.511], [-7.672, -0.039, 9.666], [-3.882, 0.048, 9.663], [-1.961, -4.115, 9.629], [-5.758, -9.58, 9.657], [-9.678, -9.497, 9.701], [-7.744, -6.848, 11.5], [-7.577, -1.567, 11.498], [-3.995, -6.668, 11.532], [-3.824, -1.364, 11.545], [-5.605, -2.931, 11.512], [-1.897, -2.781, 11.569], [-5.793, -8.221, 11.57], [-9.75, -8.078, 11.615], [-4.766, -4.882, 13.43], [-7.571, -0.891, 14.046], [-7.752, -6.072, 14.04], [-4.058, -0.39, 14.047], [-5.518, -9.329, 14.116], [-1.892, -3.65, 14.194], [-9.763, -8.84, 14.24], [-3.289, -6.33, 17.374], [-7.154, -8.498, 17.449], [-3.28, -1.934, 17.471], [-7.147, -4.135, 17.431], [-10.987, -10.686, 17.554], [-8.415, -10.662, 19.176], [-4.598, -8.45, 19.11], [-8.479, -6.303, 19.088], [-4.582, -4.162, 19.072], [-0.74, -1.992, 19.152], [-2.068, -4.16, 21.787], [-5.914, -1.975, 21.786], [-5.923, -10.694, 21.784], [-9.777, -8.492, 21.785], [-5.916, -6.326, 21.788], [-3.362, -1.969, 23.457], [-11.066, -10.686, 23.446], [-7.223, -8.506, 23.449], [-3.376, -6.323, 23.467], [-7.226, -4.147, 23.461], [-8.513, -6.34, 26.132], [-4.735, -4.147, 26.174], [-0.819, -1.972, 26.127], [-8.588, -10.73, 26.11], [-4.726, -8.462, 26.127]]}, "structure_relaxed_in_r2scan": {"lattice_angstrom": [[-7.707, 0.0, 0.0], [-3.854, -10.9, 0.0], [2.162, -4.255, 45.34]], "species": ["Bi", "Bi", "Bi", "Bi", "Bi", "Bi", "Bi", "Bi", "Bi", "Bi", "Bi", "Bi", "Ga", "Ga", "Ga", "Ga", "P", "P", "P", "P", "P", "P", "P", "Ga", "Ga", "P", "Ga", "Ga", "Ga", "Ga", "Ga", "Ga", "P", "P", "P", "P", "Ga", "P", "Ga", "P", "Ga", "P", "Ga", "P", "Ga", "P", "Ga", "P", "Ga", "P", "Ga", "P", "Ga", "P", "Ga", "P", "Ga", "P", "Ga", "P", "Ga", "P", "Ga", "P", "Ga", "P", "Ga", "P", "Ga", "P", "Ga", "P", "Ga", "P", "Ga", "P", "Ga", "P", "Ga", "P", "Ga", "P", "Ga", "P", "Ga", "P", "Ga", "P", "Ga", "P", "Ga", "P", "P", "P", "P", "P", "Ga", "Ga", "Ga", "Ga", "Ga", "Ga", "P", "Ga", "Ga", "P", "P", "P", "P", "P", "P", "P", "Ga", "Ga", "Ga", "Ga", "Bi", "Bi", "Bi", "Bi", "Bi", "Bi", "Bi", "Bi", "Bi", "Bi", "Bi", "Bi", "Bi", "Bi", "Bi", "Bi", "Bi", "Bi", "Bi", "Bi", "Bi", "Bi", "Bi", "Bi", "Bi", "Bi", "Bi", "Bi", "Bi", "Bi", "Bi", "Bi"], "cartesian_positions_angstrom": [[-4.27, 0.097, -17.572], [-4.268, -4.282, -17.537], [-8.154, -6.429, -17.586], [-4.283, -8.612, -17.461], [-8.135, -2.064, -17.449], [-5.969, -3.467, -14.227], [-9.614, -9.101, -14.216], [-1.708, -3.884, -14.156], [-3.88, -0.648, -14.082], [-7.56, -6.278, -14.076], [-4.03, -5.787, -14.061], [-4.746, -10.352, -13.427], [-5.885, -2.615, -11.622], [-9.58, -8.197, -11.598], [-1.925, -2.777, -11.596], [-5.586, -8.362, -11.529], [-3.808, -6.798, -11.569], [-7.84, -1.224, -11.523], [-7.552, -6.994, -11.517], [-3.87, -1.403, -11.524], [-5.808, -4.034, -9.703], [-1.888, -4.122, -9.667], [-9.648, -9.546, -9.648], [-7.654, -5.482, -9.679], [-3.868, -5.398, -9.679], [-5.764, -9.549, -9.525], [-3.846, 0.023, -9.633], [-7.722, -0.004, -9.538], [-1.91, -2.748, -7.728], [-5.768, -2.74, -7.72], [-9.637, -8.159, -7.735], [-5.78, -8.143, -7.662], [-3.858, -6.782, -7.738], [-7.706, -6.799, -7.714], [-3.841, -1.379, -7.726], [-7.691, -1.392, -7.664], [-7.708, -5.444, -5.782], [-9.63, -9.528, -5.797], [-3.847, -5.453, -5.786], [-5.777, -9.539, -5.766], [-3.852, -0.006, -5.793], [-5.772, -4.094, -5.784], [0.008, 0.005, -5.769], [-1.927, -4.087, -5.782], [-5.781, -2.725, -3.854], [-7.708, -6.812, -3.854], [-1.927, -2.725, -3.854], [-3.854, -6.812, -3.854], [-5.781, -8.175, -3.854], [-3.854, -1.362, -3.854], [-9.634, -8.175, -3.854], [-7.708, -1.362, -3.854], [-3.854, 0.0, -1.927], [-5.781, -4.088, -1.927], [0.0, 0.0, -1.927], [-1.927, -4.088, -1.927], [-3.854, -5.45, -1.927], [-5.781, -9.538, -1.927], [-7.708, -5.45, -1.927], [-9.634, -9.538, -1.927], [-5.781, -8.175, 0.0], [-3.854, -1.362, 0.0], [-9.634, -8.175, 0.0], [-7.708, -1.362, 0.0], [-1.927, -2.725, 0.0], [-3.854, -6.812, 0.0], [-5.781, -2.725, 0.0], [-7.708, -6.812, 0.0], [-3.854, -5.45, 1.927], [-5.781, -9.538, 1.927], [-7.708, -5.45, 1.927], [-9.634, -9.538, 1.927], [-7.708, 0.0, 1.927], [-1.927, -4.088, 1.927], [-3.854, 0.0, 1.927], [-5.781, -4.088, 1.927], [-1.927, -2.725, 3.854], [-3.854, -6.812, 3.854], [-5.781, -2.725, 3.854], [-7.708, -6.812, 3.854], [-9.634, -8.175, 3.854], [-7.708, -1.362, 3.854], [-5.781, -8.175, 3.854], [-3.854, -1.362, 3.854], [-7.714, 0.006, 5.782], [-1.928, -4.079, 5.798], [-3.852, -0.003, 5.784], [-5.783, -4.09, 5.766], [-7.711, -5.458, 5.794], [-9.632, -9.545, 5.785], [-3.852, -5.445, 5.768], [-5.786, -9.538, 5.782], [-3.846, -6.844, 7.663], [-7.715, -1.351, 7.716], [-7.704, -6.832, 7.73], [-3.866, -1.333, 7.736], [-5.788, -2.694, 7.66], [-1.938, -2.71, 7.735], [-9.632, -8.192, 7.72], [-5.772, -8.198, 7.728], [-3.876, -5.459, 9.537], [-7.708, -5.427, 9.636], [-5.771, -4.104, 9.52], [-7.664, -0.036, 9.682], [-3.878, 0.052, 9.673], [-1.951, -4.1, 9.649], [-5.752, -9.574, 9.665], [-9.673, -9.486, 9.706], [-7.728, -6.86, 11.53], [-7.565, -1.553, 11.523], [-3.993, -6.677, 11.524], [-3.822, -1.35, 11.559], [-5.6, -2.915, 11.521], [-1.89, -2.752, 11.601], [-5.782, -8.234, 11.596], [-9.746, -8.073, 11.633], [-4.765, -4.9, 13.42], [-7.538, -0.858, 14.083], [-7.729, -6.101, 14.073], [-4.003, -0.341, 14.049], [-5.513, -9.335, 14.153], [-1.909, -3.662, 14.225], [-9.814, -8.924, 14.245], [-3.326, -6.315, 17.302], [-7.188, -8.504, 17.399], [-3.307, -1.924, 17.422], [-7.162, -4.109, 17.376], [-11.019, -10.682, 17.516], [-8.439, -10.664, 19.148], [-4.621, -8.432, 19.066], [-8.5, -6.288, 19.024], [-4.592, -4.16, 19.028], [-0.763, -1.993, 19.125], [-2.072, -4.159, 21.786], [-5.921, -1.973, 21.791], [-5.923, -10.695, 21.777], [-9.783, -8.491, 21.788], [-5.923, -6.322, 21.789], [-3.361, -1.972, 23.454], [-11.07, -10.683, 23.443], [-7.218, -8.51, 23.442], [-3.374, -6.321, 23.468], [-7.228, -4.149, 23.461], [-8.491, -6.353, 26.147], [-4.713, -4.14, 26.174], [-0.791, -1.967, 26.137], [-8.566, -10.736, 26.117], [-4.686, -8.46, 26.16]]}}, {"contact_face": "(11-20)", "contact_strains_percent": [4.2, -6.9], "area_angstrom2": 63.0, "formula": "Bi27Ga45P45", "electron_barrier_eV": 1.28, "hole_barrier_eV": 0.95, "interface_energy_J_per_m2": 0.89, "k_mesh": [4, 4, 1], "largest_force_eV_per_angstrom": 0.092, "relaxation_settled": true, "thickest_mixed_layer_angstrom": 0.0, "contact_atoms": 27, "contact_atoms_over_3.6_angstrom_from_the_semiconductors": 16, "structure_from_the_learned_potential": {"lattice_angstrom": [[3.854, 5.45, 0.0], [-7.707, 5.45, 0.0], [-3.069, -1.731, 45.5]], "species": ["Bi", "Bi", "Bi", "Bi", "Bi", "Bi", "Bi", "Bi", "Bi", "Bi", "P", "Ga", "P", "Ga", "P", "Ga", "Ga", "Ga", "Ga", "P", "P", "P", "P", "P", "P", "Ga", "Ga", "Ga", "Ga", "Ga", "Ga", "P", "P", "P", "Ga", "P", "Ga", "P", "Ga", "P", "Ga", "P", "Ga", "P", "Ga", "P", "Ga", "P", "Ga", "P", "Ga", "P", "Ga", "P", "Ga", "P", "Ga", "P", "Ga", "P", "Ga", "P", "Ga", "P", "Ga", "P", "Ga", "P", "Ga", "P", "Ga", "P", "Ga", "P", "Ga", "P", "P", "P", "P", "Ga", "Ga", "Ga", "Ga", "Ga", "Ga", "P", "P", "P", "P", "P", "P", "Ga", "Ga", "Ga", "P", "Ga", "Ga", "P", "Ga", "P", "Bi", "Bi", "Bi", "Bi", "Bi", "Bi", "Bi", "Bi", "Bi", "Bi", "Bi", "Bi", "Bi", "Bi", "Bi", "Bi", "Bi"], "cartesian_positions_angstrom": [[-1.298, 1.892, -19.578], [0.839, 4.846, -19.635], [-3.031, 7.595, -19.613], [-5.156, 4.649, -19.584], [-3.865, 9.938, -16.089], [-3.793, 4.496, -16.076], [-0.002, 4.469, -16.028], [-5.77, 7.599, -15.986], [-1.905, 7.643, -15.98], [-1.913, 2.129, -15.97], [-5.766, 6.796, -13.449], [-3.844, 10.859, -13.481], [-1.906, 6.814, -13.436], [-3.828, 5.421, -13.472], [1.942, 6.795, -13.416], [0.014, 5.421, -13.44], [-5.766, 8.196, -11.551], [-1.912, 8.202, -11.539], [-1.917, 2.745, -11.53], [-3.84, 9.534, -11.549], [-3.839, 4.089, -11.544], [0.011, 4.078, -11.529], [-5.771, 6.813, -9.638], [-1.915, 6.815, -9.631], [1.936, 6.812, -9.623], [-3.844, 10.907, -9.626], [-3.842, 5.46, -9.623], [0.01, 5.456, -9.614], [-5.773, 8.178, -7.705], [-1.92, 2.728, -7.697], [-1.919, 8.18, -7.702], [-3.846, 9.538, -7.708], [-3.847, 4.09, -7.706], [0.006, 4.086, -7.7], [-3.85, 5.452, -5.776], [-1.923, 6.813, -5.782], [-7.703, 5.451, -5.777], [-5.777, 6.812, -5.783], [0.004, 5.452, -5.774], [-1.923, 1.361, -5.779], [-1.927, 8.175, -3.854], [-3.854, 4.088, -3.854], [-5.781, 8.175, -3.854], [-3.854, 9.538, -3.854], [-1.927, 2.725, -3.854], [0.0, 4.088, -3.854], [-3.854, 5.45, -1.927], [-1.927, 6.812, -1.927], [-7.708, 5.45, -1.927], [-5.781, 6.812, -1.927], [0.0, 5.45, -1.927], [-1.927, 1.362, -1.927], [-1.927, 8.175, 0.0], [-3.854, 4.088, 0.0], [-5.781, 8.175, 0.0], [-3.854, 9.538, 0.0], [-1.927, 2.725, 0.0], [0.0, 4.088, 0.0], [-3.854, 5.45, 1.927], [-1.927, 6.812, 1.927], [-7.708, 5.45, 1.927], [-5.781, 6.812, 1.927], [0.0, 5.45, 1.927], [-1.927, 1.362, 1.927], [-1.927, 8.175, 3.854], [-3.854, 4.088, 3.854], [-5.781, 8.175, 3.854], [-3.854, 9.538, 3.854], [-1.927, 2.725, 3.854], [0.0, 4.088, 3.854], [-3.856, 5.449, 5.777], [-1.932, 6.811, 5.779], [-7.708, 5.45, 5.781], [-5.782, 6.812, 5.782], [-0.006, 5.448, 5.778], [-1.931, 1.356, 5.778], [-3.859, 4.081, 7.7], [-0.01, 4.073, 7.695], [-3.857, 9.538, 7.71], [-1.933, 8.174, 7.703], [-5.783, 8.175, 7.708], [-1.937, 2.713, 7.704], [-3.862, 5.448, 9.619], [-0.02, 5.433, 9.617], [-3.851, 10.903, 9.64], [-1.933, 6.801, 9.622], [1.907, 6.789, 9.628], [-5.782, 6.816, 9.638], [-0.039, 4.048, 11.528], [-3.874, 4.097, 11.55], [-3.83, 9.526, 11.559], [-5.776, 8.214, 11.547], [-1.97, 2.723, 11.538], [-1.933, 8.135, 11.561], [1.874, 6.708, 13.393], [-0.079, 5.364, 13.454], [-3.848, 10.892, 13.47], [-5.802, 6.865, 13.47], [-3.964, 5.38, 13.547], [-1.942, 6.834, 13.546], [-1.036, 8.739, 15.365], [-2.06, 1.916, 15.957], [-5.722, 7.789, 15.993], [-0.262, 4.35, 16.023], [-3.759, 10.107, 16.12], [-4.363, 4.179, 19.152], [-2.292, 7.174, 19.202], [1.583, 4.454, 19.319], [-0.532, 1.486, 19.279], [-2.318, 3.092, 21.214], [-6.08, 5.774, 21.187], [-4.32, 8.279, 21.25], [-0.565, 5.605, 21.23], [1.576, 4.502, 23.93], [-2.278, 7.219, 23.938], [-4.35, 4.264, 23.901], [-0.475, 1.523, 23.88]]}, "structure_relaxed_in_r2scan": {"lattice_angstrom": [[3.854, 5.45, 0.0], [-7.707, 5.45, 0.0], [-2.914, -1.906, 45.641]], "species": ["Bi", "Bi", "Bi", "Bi", "Bi", "Bi", "Bi", "Bi", "Bi", "Bi", "P", "Ga", "P", "Ga", "P", "Ga", "Ga", "Ga", "Ga", "P", "P", "P", "P", "P", "P", "Ga", "Ga", "Ga", "Ga", "Ga", "Ga", "P", "P", "P", "Ga", "P", "Ga", "P", "Ga", "P", "Ga", "P", "Ga", "P", "Ga", "P", "Ga", "P", "Ga", "P", "Ga", "P", "Ga", "P", "Ga", "P", "Ga", "P", "Ga", "P", "Ga", "P", "Ga", "P", "Ga", "P", "Ga", "P", "Ga", "P", "Ga", "P", "Ga", "P", "Ga", "P", "P", "P", "P", "Ga", "Ga", "Ga", "Ga", "Ga", "Ga", "P", "P", "P", "P", "P", "P", "Ga", "Ga", "Ga", "P", "Ga", "Ga", "P", "Ga", "P", "Bi", "Bi", "Bi", "Bi", "Bi", "Bi", "Bi", "Bi", "Bi", "Bi", "Bi", "Bi", "Bi", "Bi", "Bi", "Bi", "Bi"], "cartesian_positions_angstrom": [[-1.265, 2.06, -19.547], [0.749, 4.856, -19.632], [-3.174, 7.585, -19.498], [-5.176, 4.828, -19.556], [-3.908, 10.072, -16.191], [-3.66, 4.768, -16.187], [-0.151, 4.519, -16.11], [-5.8, 7.445, -16.017], [-1.815, 7.632, -15.982], [-2.049, 1.903, -16.012], [-5.792, 6.767, -13.447], [-3.869, 10.839, -13.511], [-1.904, 6.832, -13.421], [-3.828, 5.457, -13.49], [1.904, 6.744, -13.406], [-0.027, 5.393, -13.457], [-5.784, 8.189, -11.565], [-1.91, 8.218, -11.533], [-1.938, 2.727, -11.546], [-3.857, 9.527, -11.558], [-3.837, 4.106, -11.559], [-0.014, 4.063, -11.531], [-5.778, 6.809, -9.648], [-1.917, 6.817, -9.636], [1.923, 6.804, -9.632], [-3.855, 10.899, -9.642], [-3.846, 5.46, -9.633], [-0.002, 5.443, -9.624], [-5.781, 8.171, -7.714], [-1.93, 2.718, -7.704], [-1.924, 8.177, -7.706], [-3.854, 9.538, -7.714], [-3.85, 4.091, -7.709], [-0.002, 4.083, -7.701], [-3.853, 5.448, -5.78], [-1.926, 6.813, -5.78], [-7.708, 5.445, -5.782], [-5.781, 6.811, -5.783], [-0.001, 5.446, -5.778], [-1.928, 1.36, -5.777], [-1.927, 8.175, -3.854], [-3.854, 4.088, -3.854], [-5.781, 8.175, -3.854], [-3.854, 9.538, -3.854], [-1.927, 2.725, -3.854], [0.0, 4.088, -3.854], [-3.854, 5.45, -1.927], [-1.927, 6.812, -1.927], [-7.708, 5.45, -1.927], [-5.781, 6.812, -1.927], [0.0, 5.45, -1.927], [-1.927, 1.362, -1.927], [-1.927, 8.175, 0.0], [-3.854, 4.088, 0.0], [-5.781, 8.175, 0.0], [-3.854, 9.538, 0.0], [-1.927, 2.725, 0.0], [0.0, 4.088, 0.0], [-3.854, 5.45, 1.927], [-1.927, 6.812, 1.927], [-7.708, 5.45, 1.927], [-5.781, 6.812, 1.927], [0.0, 5.45, 1.927], [-1.927, 1.362, 1.927], [-1.927, 8.175, 3.854], [-3.854, 4.088, 3.854], [-5.781, 8.175, 3.854], [-3.854, 9.538, 3.854], [-1.927, 2.725, 3.854], [0.0, 4.088, 3.854], [-3.855, 5.451, 5.777], [-1.929, 6.816, 5.778], [-7.707, 5.451, 5.784], [-5.78, 6.82, 5.785], [-0.001, 5.451, 5.779], [-1.927, 1.366, 5.783], [-3.856, 4.089, 7.7], [-0.002, 4.09, 7.704], [-3.852, 9.55, 7.72], [-1.93, 8.178, 7.703], [-5.78, 8.181, 7.715], [-1.929, 2.723, 7.715], [-3.86, 5.45, 9.624], [-0.008, 5.45, 9.632], [-3.849, 10.911, 9.656], [-1.931, 6.807, 9.619], [1.92, 6.81, 9.646], [-5.774, 6.825, 9.646], [-0.014, 4.079, 11.546], [-3.866, 4.09, 11.542], [-3.833, 9.543, 11.579], [-5.767, 8.222, 11.551], [-1.942, 2.746, 11.557], [-1.933, 8.138, 11.559], [1.894, 6.781, 13.443], [-0.035, 5.422, 13.473], [-3.858, 10.913, 13.511], [-5.785, 6.832, 13.442], [-3.94, 5.362, 13.54], [-1.943, 6.814, 13.524], [-1.034, 8.731, 15.294], [-2.055, 2.085, 16.011], [-5.682, 7.663, 15.977], [-0.111, 4.461, 16.089], [-3.724, 10.054, 16.169], [-4.167, 4.195, 18.966], [-2.216, 7.035, 18.986], [1.663, 4.318, 19.23], [-0.384, 1.522, 19.177], [-2.296, 2.972, 21.172], [-5.988, 5.626, 21.101], [-4.101, 8.231, 21.184], [-0.429, 5.649, 21.155], [1.625, 4.353, 23.99], [-2.229, 7.062, 24.062], [-4.235, 4.283, 24.044], [-0.277, 1.475, 23.974]]}}, {"contact_face": "(11-20)", "contact_strains_percent": [4.2, -6.9], "area_angstrom2": 63.0, "formula": "Bi24Ga45P45", "electron_barrier_eV": 1.47, "hole_barrier_eV": 0.76, "interface_energy_J_per_m2": 0.81, "k_mesh": [4, 4, 1], "largest_force_eV_per_angstrom": 0.113, "relaxation_settled": true, "thickest_mixed_layer_angstrom": 0.0, "contact_atoms": 24, "contact_atoms_over_3.6_angstrom_from_the_semiconductors": 16, "structure_from_the_learned_potential": {"lattice_angstrom": [[-3.854, 5.45, 0.0], [-7.707, -5.45, 0.0], [-3.892, -1.409, 44.375]], "species": ["Bi", "Bi", "Bi", "Bi", "Bi", "Bi", "Bi", "Bi", "P", "Ga", "P", "Ga", "Ga", "P", "P", "Ga", "Ga", "Ga", "P", "P", "P", "P", "P", "Ga", "Ga", "Ga", "Ga", "Ga", "Ga", "P", "P", "P", "Ga", "P", "Ga", "P", "Ga", "P", "Ga", "P", "Ga", "P", "Ga", "P", "Ga", "P", "Ga", "P", "Ga", "P", "Ga", "P", "Ga", "P", "Ga", "P", "Ga", "P", "Ga", "P", "Ga", "P", "Ga", "P", "Ga", "P", "Ga", "P", "Ga", "P", "Ga", "P", "Ga", "P", "P", "P", "P", "Ga", "Ga", "Ga", "Ga", "Ga", "Ga", "P", "P", "P", "P", "P", "Ga", "Ga", "Ga", "P", "P", "Ga", "Ga", "P", "Ga", "P", "Bi", "Bi", "Bi", "Bi", "Bi", "Bi", "Bi", "Bi", "Bi", "Bi", "Bi", "Bi", "Bi", "Bi", "Bi", "Bi"], "cartesian_positions_angstrom": [[-6.109, -1.407, -19.009], [-7.818, 1.067, -18.785], [-3.932, 3.798, -18.762], [-2.234, 1.286, -18.828], [-3.762, -0.931, -16.07], [-5.844, -3.235, -15.892], [-4.969, 3.216, -15.398], [-8.645, -2.039, -15.397], [-1.819, 1.538, -13.542], [-3.831, 0.154, -13.576], [-5.827, 1.411, -13.52], [-7.76, -0.11, -13.513], [-4.005, 5.301, -13.494], [-9.706, 1.212, -13.439], [-3.835, -1.312, -11.66], [-5.767, -2.72, -11.598], [-5.812, 2.707, -11.542], [-1.881, 2.758, -11.531], [-3.869, 4.045, -11.515], [-7.662, -1.338, -11.505], [-9.614, 1.372, -9.651], [-1.919, 1.36, -9.636], [-5.778, 1.367, -9.612], [-3.852, -0.0, -9.675], [-3.842, 5.457, -9.629], [-7.689, 0.013, -9.589], [-5.772, -2.721, -7.717], [-1.926, 2.721, -7.705], [-5.77, 2.741, -7.7], [-3.849, -1.355, -7.729], [-3.841, 4.098, -7.698], [-7.705, -1.37, -7.688], [-3.852, -0.001, -5.788], [-5.774, -4.082, -5.785], [0.007, 0.006, -5.774], [-5.778, 1.366, -5.78], [-7.704, 0.003, -5.773], [-1.925, 1.36, -5.778], [-1.927, 2.725, -3.854], [-3.854, -1.362, -3.854], [-5.781, -2.725, -3.854], [-3.854, 4.088, -3.854], [-5.781, 2.725, -3.854], [-7.708, -1.362, -3.854], [-7.708, 0.0, -1.927], [-1.927, 1.362, -1.927], [-3.854, 0.0, -1.927], [-5.781, -4.088, -1.927], [-7.708, -5.45, -1.927], [-5.781, 1.362, -1.927], [-5.781, 2.725, 0.0], [-7.708, -1.362, 0.0], [-1.927, 2.725, 0.0], [-3.854, -1.362, 0.0], [-5.781, -2.725, 0.0], [-3.854, 4.088, 0.0], [0.0, 0.0, 1.927], [-5.781, 1.362, 1.927], [-7.708, 0.0, 1.927], [-1.927, 1.362, 1.927], [-3.854, 0.0, 1.927], [-5.781, -4.088, 1.927], [-5.781, -2.725, 3.854], [-3.854, 4.088, 3.854], [-5.781, 2.725, 3.854], [-7.708, -1.362, 3.854], [-9.634, -2.725, 3.854], [-3.854, -1.362, 3.854], [-3.858, 0.0, 5.775], [-5.787, -4.094, 5.776], [-0.006, -0.005, 5.79], [-5.782, 1.364, 5.783], [-7.708, 0.002, 5.777], [-1.931, 1.362, 5.779], [-3.866, -1.378, 7.686], [-7.709, -1.361, 7.698], [-3.863, 4.087, 7.729], [-1.93, 2.732, 7.702], [-5.794, -2.737, 7.705], [-5.786, 2.721, 7.717], [-3.856, -0.0, 9.59], [-7.716, -0.005, 9.632], [-3.873, 5.437, 9.677], [-1.945, 1.354, 9.611], [-9.647, 1.347, 9.634], [-5.781, 1.359, 9.648], [-3.835, -1.357, 11.502], [-7.748, -1.421, 11.515], [-5.761, -2.711, 11.531], [-1.983, 2.689, 11.543], [-5.794, 2.712, 11.598], [-3.862, 4.12, 11.658], [-5.886, 1.195, 13.439], [-7.892, -0.167, 13.494], [-3.944, -0.134, 13.511], [-2.01, 1.39, 13.52], [-3.865, 5.587, 13.571], [-9.56, 1.521, 13.544], [-4.826, -2.057, 15.404], [-8.856, -2.252, 15.401], [-5.878, 2.201, 15.889], [-3.798, 4.498, 16.064], [-6.114, -4.215, 18.832], [-7.849, -1.728, 18.784], [-3.987, 1.027, 18.796], [-2.27, -1.444, 19.028], [-7.934, 2.346, 20.912], [-3.951, 5.148, 20.913], [-2.223, 2.621, 20.786], [-6.095, -0.1, 20.773], [-4.09, 0.979, 23.465], [-7.836, -1.659, 23.483], [-6.076, -4.16, 23.616], [-2.241, -1.459, 23.608]]}, "structure_relaxed_in_r2scan": {"lattice_angstrom": [[-3.854, 5.45, 0.0], [-7.707, -5.45, 0.0], [-3.95, -1.454, 44.387]], "species": ["Bi", "Bi", "Bi", "Bi", "Bi", "Bi", "Bi", "Bi", "P", "Ga", "P", "Ga", "Ga", "P", "P", "Ga", "Ga", "Ga", "P", "P", "P", "P", "P", "Ga", "Ga", "Ga", "Ga", "Ga", "Ga", "P", "P", "P", "Ga", "P", "Ga", "P", "Ga", "P", "Ga", "P", "Ga", "P", "Ga", "P", "Ga", "P", "Ga", "P", "Ga", "P", "Ga", "P", "Ga", "P", "Ga", "P", "Ga", "P", "Ga", "P", "Ga", "P", "Ga", "P", "Ga", "P", "Ga", "P", "Ga", "P", "Ga", "P", "Ga", "P", "P", "P", "P", "Ga", "Ga", "Ga", "Ga", "Ga", "Ga", "P", "P", "P", "P", "P", "Ga", "Ga", "Ga", "P", "P", "Ga", "Ga", "P", "Ga", "P", "Bi", "Bi", "Bi", "Bi", "Bi", "Bi", "Bi", "Bi", "Bi", "Bi", "Bi", "Bi", "Bi", "Bi", "Bi", "Bi"], "cartesian_positions_angstrom": [[-5.931, -1.387, -18.904], [-7.751, 1.259, -18.741], [-3.838, 3.976, -18.674], [-2.042, 1.316, -18.625], [-3.773, -1.0, -16.056], [-5.872, -3.286, -15.91], [-4.944, 3.175, -15.382], [-8.708, -2.118, -15.416], [-1.836, 1.505, -13.536], [-3.851, 0.128, -13.573], [-5.84, 1.383, -13.524], [-7.786, -0.141, -13.554], [-4.023, 5.263, -13.515], [-9.732, 1.181, -13.458], [-3.856, -1.334, -11.653], [-5.79, -2.738, -11.616], [-5.829, 2.688, -11.551], [-1.902, 2.738, -11.533], [-3.888, 4.031, -11.514], [-7.684, -1.351, -11.53], [-9.634, 1.362, -9.66], [-1.94, 1.348, -9.635], [-5.797, 1.355, -9.618], [-3.874, -0.017, -9.678], [-3.86, 5.446, -9.634], [-7.711, -0.002, -9.608], [-5.785, -2.733, -7.722], [-1.94, 2.712, -7.706], [-5.783, 2.728, -7.705], [-3.862, -1.363, -7.729], [-3.856, 4.091, -7.702], [-7.719, -1.376, -7.698], [-3.86, -0.007, -5.791], [-5.783, -4.085, -5.784], [-0.001, -0.0, -5.778], [-5.785, 1.364, -5.78], [-7.711, -0.004, -5.78], [-1.933, 1.358, -5.777], [-1.927, 2.725, -3.854], [-3.854, -1.362, -3.854], [-5.781, -2.725, -3.854], [-3.854, 4.088, -3.854], [-5.781, 2.725, -3.854], [-7.708, -1.362, -3.854], [-7.708, 0.0, -1.927], [-1.927, 1.362, -1.927], [-3.854, 0.0, -1.927], [-5.781, -4.088, -1.927], [-7.708, -5.45, -1.927], [-5.781, 1.362, -1.927], [-5.781, 2.725, 0.0], [-7.708, -1.362, 0.0], [-1.927, 2.725, 0.0], [-3.854, -1.362, 0.0], [-5.781, -2.725, 0.0], [-3.854, 4.088, 0.0], [0.0, 0.0, 1.927], [-5.781, 1.362, 1.927], [-7.708, 0.0, 1.927], [-1.927, 1.362, 1.927], [-3.854, 0.0, 1.927], [-5.781, -4.088, 1.927], [-5.781, -2.725, 3.854], [-3.854, 4.088, 3.854], [-5.781, 2.725, 3.854], [-7.708, -1.362, 3.854], [-9.634, -2.725, 3.854], [-3.854, -1.362, 3.854], [-3.863, -0.005, 5.78], [-5.792, -4.093, 5.778], [-0.011, -0.008, 5.791], [-5.788, 1.363, 5.784], [-7.714, -0.002, 5.778], [-1.936, 1.362, 5.78], [-3.875, -1.377, 7.698], [-7.719, -1.36, 7.702], [-3.872, 4.085, 7.729], [-1.939, 2.727, 7.704], [-5.803, -2.74, 7.706], [-5.795, 2.715, 7.721], [-3.872, -0.005, 9.608], [-7.728, -0.006, 9.634], [-3.889, 5.431, 9.678], [-1.958, 1.352, 9.618], [-9.662, 1.345, 9.636], [-5.794, 1.36, 9.658], [-3.85, -1.356, 11.53], [-7.762, -1.424, 11.513], [-5.775, -2.716, 11.534], [-1.996, 2.684, 11.552], [-5.808, 2.709, 11.614], [-3.874, 4.114, 11.654], [-5.901, 1.177, 13.453], [-7.899, -0.191, 13.514], [-3.955, -0.146, 13.552], [-2.01, 1.378, 13.526], [-3.877, 5.572, 13.578], [-9.57, 1.498, 13.537], [-4.874, -2.125, 15.409], [-8.829, -2.276, 15.388], [-5.9, 2.145, 15.912], [-3.808, 4.44, 16.065], [-5.983, -4.236, 18.663], [-7.798, -1.593, 18.707], [-3.936, 1.203, 18.756], [-2.133, -1.459, 18.918], [-7.916, 2.446, 20.828], [-3.912, 5.278, 20.831], [-2.038, 2.646, 20.804], [-5.953, -0.095, 20.763], [-4.103, 1.074, 23.571], [-7.785, -1.538, 23.606], [-5.912, -4.158, 23.656], [-2.135, -1.476, 23.608]]}}, {"contact_face": "(01-12)", "contact_strains_percent": [0.1, -5.4], "area_angstrom2": 105.0, "formula": "Bi50Ga70P70", "electron_barrier_eV": 1.38, "hole_barrier_eV": 0.85, "interface_energy_J_per_m2": 0.86, "k_mesh": [4, 2, 1], "largest_force_eV_per_angstrom": 0.061, "relaxation_settled": true, "thickest_mixed_layer_angstrom": 0.0, "contact_atoms": 50, "contact_atoms_over_3.6_angstrom_from_the_semiconductors": 30, "structure_from_the_learned_potential": {"lattice_angstrom": [[3.854, 5.45, 0.0], [-11.561, 10.9, 0.0], [3.954, -0.415, 43.661]], "species": ["Bi", "Bi", "Bi", "Bi", "Bi", "Bi", "Bi", "Bi", "Bi", "Bi", "P", "P", "P", "P", "P", "Ga", "Ga", "Ga", "Ga", "Ga", "Ga", "Ga", "Ga", "Ga", "Ga", "P", "P", "P", "P", "P", "P", "P", "P", "P", "P", "Ga", "Ga", "Ga", "Ga", "Ga", "Ga", "Ga", "Ga", "Ga", "Ga", "P", "P", "P", "P", "P", "Ga", "P", "Ga", "P", "Ga", "P", "Ga", "P", "Ga", "P", "Ga", "P", "Ga", "P", "Ga", "P", "Ga", "P", "Ga", "P", "Ga", "P", "Ga", "P", "Ga", "P", "Ga", "P", "Ga", "P", "Ga", "P", "Ga", "P", "Ga", "P", "Ga", "P", "Ga", "P", "Ga", "P", "Ga", "P", "Ga", "P", "Ga", "P", "Ga", "P", "Ga", "P", "Ga", "P", "Ga", "P", "Ga", "P", "Ga", "P", "Ga", "P", "Ga", "P", "Ga", "P", "Ga", "P", "Ga", "P", "P", "P", "P", "P", "P", "Ga", "Ga", "Ga", "Ga", "Ga", "Ga", "Ga", "Ga", "Ga", "Ga", "P", "P", "P", "P", "P", "Ga", "Ga", "Ga", "Ga", "Ga", "P", "P", "P", "P", "P", "Bi", "Bi", "Bi", "Bi", "Bi", "Bi", "Bi", "Bi", "Bi", "Bi", "Bi", "Bi", "Bi", "Bi", "Bi", "Bi", "Bi", "Bi", "Bi", "Bi", "Bi", "Bi", "Bi", "Bi", "Bi", "Bi", "Bi", "Bi", "Bi", "Bi", "Bi", "Bi", "Bi", "Bi", "Bi", "Bi", "Bi", "Bi", "Bi", "Bi"], "cartesian_positions_angstrom": [[-7.61, 9.992, -16.091], [0.009, 4.476, -16.049], [-7.717, 15.377, -16.04], [-1.948, 7.592, -16.115], [-5.726, 7.605, -16.026], [1.938, 7.589, -16.007], [-3.852, 4.471, -16.036], [-9.633, 13.026, -16.073], [-9.548, 7.685, -16.074], [-3.813, 10.0, -16.113], [-5.766, 6.81, -13.44], [-5.755, 12.288, -13.462], [-1.913, 6.82, -13.468], [-9.619, 12.257, -13.459], [1.936, 6.806, -13.442], [-3.846, 10.89, -13.465], [-3.835, 5.447, -13.431], [-7.673, 10.901, -13.468], [0.0, 5.429, -13.448], [0.016, -0.012, -13.426], [-5.767, 8.2, -11.544], [-1.92, 8.186, -11.554], [-5.756, 13.646, -11.549], [-9.624, 13.635, -11.548], [-1.916, 2.75, -11.541], [-3.842, 9.535, -11.552], [-3.846, 4.079, -11.536], [-7.689, 9.545, -11.552], [0.014, 4.08, -11.537], [-7.695, 14.975, -11.531], [-5.771, 6.816, -9.632], [-1.92, 6.814, -9.632], [-5.765, 12.268, -9.632], [1.937, 6.812, -9.633], [-9.624, 12.259, -9.631], [-3.842, 10.906, -9.628], [-3.846, 5.456, -9.618], [-7.692, 10.91, -9.626], [0.007, 5.458, -9.619], [-7.698, 16.354, -9.614], [-5.773, 8.18, -7.703], [-5.77, 13.63, -7.702], [-1.92, 8.179, -7.703], [-1.919, 2.728, -7.702], [-9.63, 13.626, -7.702], [-3.846, 9.54, -7.707], [-3.846, 4.087, -7.702], [0.006, 4.09, -7.702], [-7.698, 9.542, -7.706], [-7.702, 14.983, -7.7], [-7.702, 10.903, -5.776], [-5.775, 12.263, -5.781], [-3.851, 5.452, -5.775], [-1.925, 6.813, -5.782], [-3.849, 10.901, -5.777], [-5.778, 6.813, -5.782], [-11.557, 10.902, -5.775], [-9.631, 12.262, -5.781], [0.003, 5.454, -5.774], [1.931, 6.811, -5.781], [-5.781, 13.625, -3.854], [-7.708, 9.538, -3.854], [-1.927, 8.175, -3.854], [-3.854, 4.088, -3.854], [-5.781, 8.175, -3.854], [-3.854, 9.538, -3.854], [1.927, 2.725, -3.854], [-7.708, 14.988, -3.854], [-1.927, 2.725, -3.854], [0.0, 4.088, -3.854], [-7.708, 10.9, -1.927], [-5.781, 12.262, -1.927], [-3.854, 5.45, -1.927], [-1.927, 6.812, -1.927], [-3.854, 10.9, -1.927], [-5.781, 6.812, -1.927], [0.0, 0.0, -1.927], [-9.634, 12.262, -1.927], [0.0, 5.45, -1.927], [1.927, 6.812, -1.927], [-5.781, 13.625, 0.0], [-7.708, 9.538, 0.0], [-1.927, 8.175, 0.0], [-3.854, 4.088, 0.0], [-5.781, 8.175, 0.0], [-3.854, 9.538, 0.0], [1.927, 2.725, 0.0], [-7.708, 14.988, 0.0], [-1.927, 2.725, 0.0], [0.0, 4.088, 0.0], [-7.708, 10.9, 1.927], [-5.781, 12.262, 1.927], [-3.854, 5.45, 1.927], [-1.927, 6.812, 1.927], [-3.854, 10.9, 1.927], [-5.781, 6.812, 1.927], [-11.561, 10.9, 1.927], [-9.634, 12.262, 1.927], [0.0, 5.45, 1.927], [1.927, 6.812, 1.927], [-5.781, 13.625, 3.854], [-7.708, 9.538, 3.854], [-1.927, 8.175, 3.854], [-3.854, 4.088, 3.854], [-5.781, 8.175, 3.854], [-3.854, 9.538, 3.854], [1.927, 2.725, 3.854], [-7.708, 14.988, 3.854], [-1.927, 2.725, 3.854], [0.0, 4.088, 3.854], [-7.712, 10.898, 5.782], [-5.784, 12.257, 5.776], [-3.868, 5.439, 5.786], [-1.938, 6.794, 5.77], [-3.856, 10.901, 5.776], [-5.785, 6.812, 5.782], [-11.555, 10.909, 5.771], [-9.63, 12.272, 5.788], [-0.003, 5.445, 5.78], [1.923, 6.807, 5.774], [-7.718, 9.531, 7.713], [-3.856, 9.539, 7.703], [-7.693, 15.008, 7.697], [-3.881, 4.052, 7.708], [-0.008, 4.072, 7.702], [-9.618, 13.647, 7.711], [-5.789, 13.623, 7.696], [-5.781, 8.183, 7.702], [-1.954, 8.146, 7.695], [-1.938, 2.715, 7.698], [-7.73, 10.916, 9.633], [-7.672, 16.397, 9.609], [-3.851, 10.926, 9.618], [-3.898, 5.408, 9.639], [-0.013, 5.435, 9.627], [-5.797, 12.239, 9.609], [-5.776, 6.809, 9.624], [-9.612, 12.313, 9.658], [-1.967, 6.736, 9.594], [1.918, 6.778, 9.605], [-5.83, 13.614, 11.497], [-5.763, 8.22, 11.497], [1.987, 2.829, 11.556], [-2.014, 8.058, 11.504], [-1.934, 2.672, 11.515], [-7.736, 9.497, 11.523], [-7.655, 15.1, 11.536], [-3.833, 9.565, 11.52], [-3.925, 3.963, 11.527], [-0.026, 4.07, 11.547], [-2.002, 1.768, 14.16], [-2.268, 7.002, 14.11], [-3.687, 10.423, 14.141], [-7.777, 10.087, 14.176], [-9.304, 13.086, 14.274], [-0.001, 4.813, 14.184], [-4.143, 4.51, 14.148], [-5.959, 12.629, 14.14], [-11.209, 10.645, 14.165], [-5.649, 7.48, 14.173], [-2.51, 6.433, 17.69], [-3.288, 10.775, 17.589], [-7.905, 9.719, 17.634], [-8.764, 13.946, 17.689], [-1.76, 2.01, 17.646], [-5.502, 7.835, 17.658], [-6.253, 12.208, 17.71], [-10.967, 10.962, 17.513], [-0.133, 4.515, 17.594], [-0.86, 8.94, 17.613], [-0.593, 9.138, 20.811], [-5.237, 8.02, 20.837], [-6.003, 12.39, 20.889], [-10.659, 11.258, 20.891], [0.159, 4.767, 20.887], [-3.566, 10.547, 20.858], [-8.182, 9.467, 20.917], [-8.984, 13.791, 20.915], [-2.012, 1.837, 20.823], [-2.77, 6.217, 20.861], [-2.461, 6.476, 24.173], [-3.306, 10.711, 24.006], [-7.895, 9.651, 24.103], [-8.666, 14.04, 24.085], [-1.709, 2.078, 24.101], [-5.515, 7.747, 24.094], [-6.268, 12.169, 24.149], [0.692, 0.201, 23.997], [-0.073, 4.59, 24.062], [-0.816, 8.949, 24.007]]}, "structure_relaxed_in_r2scan": {"lattice_angstrom": [[3.854, 5.45, 0.0], [-11.561, 10.9, 0.0], [3.744, -0.679, 43.992]], "species": ["Bi", "Bi", "Bi", "Bi", "Bi", "Bi", "Bi", "Bi", "Bi", "Bi", "P", "P", "P", "P", "P", "Ga", "Ga", "Ga", "Ga", "Ga", "Ga", "Ga", "Ga", "Ga", "Ga", "P", "P", "P", "P", "P", "P", "P", "P", "P", "P", "Ga", "Ga", "Ga", "Ga", "Ga", "Ga", "Ga", "Ga", "Ga", "Ga", "P", "P", "P", "P", "P", "Ga", "P", "Ga", "P", "Ga", "P", "Ga", "P", "Ga", "P", "Ga", "P", "Ga", "P", "Ga", "P", "Ga", "P", "Ga", "P", "Ga", "P", "Ga", "P", "Ga", "P", "Ga", "P", "Ga", "P", "Ga", "P", "Ga", "P", "Ga", "P", "Ga", "P", "Ga", "P", "Ga", "P", "Ga", "P", "Ga", "P", "Ga", "P", "Ga", "P", "Ga", "P", "Ga", "P", "Ga", "P", "Ga", "P", "Ga", "P", "Ga", "P", "Ga", "P", "Ga", "P", "Ga", "P", "Ga", "P", "P", "P", "P", "P", "P", "Ga", "Ga", "Ga", "Ga", "Ga", "Ga", "Ga", "Ga", "Ga", "Ga", "P", "P", "P", "P", "P", "Ga", "Ga", "Ga", "Ga", "Ga", "P", "P", "P", "P", "P", "Bi", "Bi", "Bi", "Bi", "Bi", "Bi", "Bi", "Bi", "Bi", "Bi", "Bi", "Bi", "Bi", "Bi", "Bi", "Bi", "Bi", "Bi", "Bi", "Bi", "Bi", "Bi", "Bi", "Bi", "Bi", "Bi", "Bi", "Bi", "Bi", "Bi", "Bi", "Bi", "Bi", "Bi", "Bi", "Bi", "Bi", "Bi", "Bi", "Bi"], "cartesian_positions_angstrom": [[-7.598, 10.152, -16.187], [-0.124, 4.499, -16.122], [-7.765, 15.364, -16.109], [-2.095, 7.302, -16.034], [-5.614, 7.677, -16.035], [1.807, 7.401, -15.998], [-4.027, 4.451, -16.088], [-9.738, 12.899, -16.068], [-9.495, 7.611, -16.054], [-3.602, 10.246, -16.194], [-5.736, 6.859, -13.428], [-5.758, 12.291, -13.453], [-1.957, 6.719, -13.421], [-9.662, 12.212, -13.437], [1.896, 6.724, -13.419], [-3.817, 10.953, -13.484], [-3.899, 5.373, -13.443], [-7.685, 10.91, -13.508], [-0.028, 5.342, -13.466], [-0.01, -0.082, -13.464], [-5.757, 8.232, -11.54], [-1.95, 8.166, -11.558], [-5.756, 13.662, -11.552], [-9.647, 13.61, -11.55], [-1.947, 2.706, -11.55], [-3.831, 9.566, -11.573], [-3.876, 4.038, -11.523], [-7.689, 9.562, -11.566], [-0.02, 4.037, -11.524], [-7.717, 14.949, -11.529], [-5.763, 6.832, -9.638], [-1.937, 6.796, -9.639], [-5.765, 12.275, -9.642], [1.917, 6.788, -9.632], [-9.638, 12.247, -9.63], [-3.837, 10.922, -9.643], [-3.863, 5.44, -9.629], [-7.696, 10.916, -9.642], [-0.012, 5.433, -9.63], [-7.713, 16.336, -9.629], [-5.773, 8.184, -7.708], [-5.773, 13.63, -7.711], [-1.931, 8.168, -7.713], [-1.935, 2.714, -7.711], [-9.64, 13.618, -7.709], [-3.845, 9.549, -7.718], [-3.858, 4.083, -7.702], [-0.008, 4.08, -7.702], [-7.699, 9.548, -7.714], [-7.709, 14.981, -7.701], [-7.704, 10.901, -5.781], [-5.775, 12.267, -5.783], [-3.856, 5.447, -5.779], [-1.93, 6.813, -5.781], [-3.849, 10.9, -5.782], [-5.777, 6.818, -5.782], [-11.564, 10.897, -5.779], [-9.635, 12.261, -5.779], [-0.005, 5.446, -5.78], [1.923, 6.81, -5.779], [-5.781, 13.625, -3.854], [-7.708, 9.538, -3.854], [-1.927, 8.175, -3.854], [-3.854, 4.088, -3.854], [-5.781, 8.175, -3.854], [-3.854, 9.538, -3.854], [1.927, 2.725, -3.854], [-7.708, 14.988, -3.854], [-1.927, 2.725, -3.854], [0.0, 4.088, -3.854], [-7.708, 10.9, -1.927], [-5.781, 12.262, -1.927], [-3.854, 5.45, -1.927], [-1.927, 6.812, -1.927], [-3.854, 10.9, -1.927], [-5.781, 6.812, -1.927], [0.0, 0.0, -1.927], [-9.634, 12.262, -1.927], [0.0, 5.45, -1.927], [1.927, 6.812, -1.927], [-5.781, 13.625, 0.0], [-7.708, 9.538, 0.0], [-1.927, 8.175, 0.0], [-3.854, 4.088, 0.0], [-5.781, 8.175, 0.0], [-3.854, 9.538, 0.0], [1.927, 2.725, 0.0], [-7.708, 14.988, 0.0], [-1.927, 2.725, 0.0], [0.0, 4.088, 0.0], [-7.708, 10.9, 1.927], [-5.781, 12.262, 1.927], [-3.854, 5.45, 1.927], [-1.927, 6.812, 1.927], [-3.854, 10.9, 1.927], [-5.781, 6.812, 1.927], [-11.561, 10.9, 1.927], [-9.634, 12.262, 1.927], [0.0, 5.45, 1.927], [1.927, 6.812, 1.927], [-5.781, 13.625, 3.854], [-7.708, 9.538, 3.854], [-1.927, 8.175, 3.854], [-3.854, 4.088, 3.854], [-5.781, 8.175, 3.854], [-3.854, 9.538, 3.854], [1.927, 2.725, 3.854], [-7.708, 14.988, 3.854], [-1.927, 2.725, 3.854], [0.0, 4.088, 3.854], [-7.706, 10.9, 5.785], [-5.778, 12.264, 5.775], [-3.862, 5.442, 5.788], [-1.931, 6.801, 5.771], [-3.848, 10.907, 5.773], [-5.777, 6.823, 5.784], [-11.553, 10.911, 5.774], [-9.624, 12.276, 5.789], [-0.002, 5.441, 5.787], [1.924, 6.81, 5.775], [-7.706, 9.538, 7.717], [-3.838, 9.55, 7.697], [-7.682, 15.011, 7.7], [-3.87, 4.061, 7.709], [-0.001, 4.067, 7.712], [-9.609, 13.649, 7.718], [-5.779, 13.63, 7.696], [-5.767, 8.198, 7.705], [-1.942, 8.153, 7.696], [-1.936, 2.714, 7.704], [-7.71, 10.915, 9.637], [-7.658, 16.409, 9.602], [-3.825, 10.956, 9.59], [-3.89, 5.423, 9.633], [-0.016, 5.436, 9.631], [-5.783, 12.245, 9.596], [-5.758, 6.839, 9.626], [-9.595, 12.308, 9.654], [-1.96, 6.746, 9.583], [1.922, 6.766, 9.595], [-5.804, 13.572, 11.524], [-5.744, 8.236, 11.522], [1.987, 2.812, 11.566], [-1.995, 8.054, 11.514], [-1.94, 2.629, 11.528], [-7.728, 9.492, 11.516], [-7.642, 15.064, 11.5], [-3.802, 9.578, 11.468], [-3.905, 3.948, 11.483], [-0.033, 4.023, 11.512], [-2.071, 1.769, 14.191], [-2.218, 7.088, 14.146], [-3.676, 10.436, 14.043], [-7.818, 9.959, 14.184], [-9.37, 13.164, 14.318], [-0.068, 4.558, 14.18], [-4.049, 4.468, 14.099], [-5.882, 12.643, 14.159], [-11.274, 10.526, 14.08], [-5.515, 7.612, 14.231], [-2.551, 6.38, 17.812], [-3.349, 10.66, 17.691], [-7.928, 9.691, 17.833], [-8.762, 13.925, 17.81], [-1.783, 1.961, 17.754], [-5.55, 7.813, 17.746], [-6.235, 12.266, 17.854], [-10.932, 11.032, 17.699], [-0.131, 4.552, 17.761], [-0.861, 8.956, 17.792], [-0.65, 9.114, 21.016], [-5.325, 7.95, 20.972], [-6.062, 12.354, 21.052], [-10.724, 11.21, 21.023], [0.079, 4.685, 21.062], [-3.586, 10.556, 20.976], [-8.179, 9.51, 21.109], [-8.989, 13.811, 21.028], [-2.039, 1.854, 20.99], [-2.765, 6.274, 21.001], [-2.541, 6.415, 24.342], [-3.388, 10.67, 24.18], [-7.975, 9.596, 24.316], [-8.725, 13.991, 24.232], [-1.803, 1.985, 24.227], [-5.547, 7.779, 24.214], [-6.314, 12.187, 24.351], [0.658, 0.225, 24.218], [-0.126, 4.576, 24.267], [-0.881, 8.986, 24.254]]}}], "run_times": ["structure search with the learned potential PET-MAD, 4 runs (114 to 190 atoms): 326 to 468 s each on 16 vCPUs (AMD EPYC, Intel Xeon).", "r²SCAN relaxation in our DFT code, 4 runs (114 to 190 atoms): 151 to 723 s each on 16 vCPUs (AMD EPYC).", "r²SCAN single point in our DFT code (148 atoms): 603 s on 60 vCPUs (AMD EPYC).", "r²SCAN single point in our DFT code, 2 runs (114 to 117 atoms): 156 to 329 s each on 16 vCPUs (AMD EPYC, Intel Xeon).", "r²SCAN single point in our DFT code (190 atoms): 133 s on 60 vCPUs (AMD EPYC)."]}